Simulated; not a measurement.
{"formula": "Zn", "space_group": "P6_3/mmc", "property": "sound speeds, the Debye temperature, and rough estimates of the thermal conductivity", "method": {"name": "Christoffel's equation for sound, starting from the crystal as relaxed in revPBE", "program": "dft", "run_in": "revPBE", "by_quantity": ["Debye temperature, longitudinal speed of sound, transverse speed of sound: revPBE, from the elastic constants"], "in_general": "The elastic constants, from strained cells in the ground state's own method, give the speeds and the Debye temperature. Cahill's model gives the conductivity of a glass, and Slack's formula a rough one for the crystal, with no scattering calculated and the anharmonicity guessed from Poisson's ratio. In our test on 51 measured crystals, with r²SCAN's elastic constants, Slack's was typically off by a factor of 2.6, either way. The ground state's own program gives the stresses. Our own scripts fit the elastic constants to them, and apply the published formulas."}, "structure": {"cell": {"a": 2.683, "c": 5.019}, "sites": [["Zn", "2c", "1/3", "2/3", 0.25]], "relaxed_in": "revPBE", "starting_structure": "a measured one from the Crystallography Open Database"}, "values": {"longitudinal_sound_speed_of_a_polycrystal_in_km/s": 3.87, "shear_sound_speed_of_a_polycrystal_in_km/s": 2.18, "Debye_mean_of_the_sound_speeds_in_km/s": 2.36, "highest_sound_speed_in_any_direction_in_km/s": 4.55, "lowest_sound_speed_in_any_direction_in_km/s": 1.7, "acoustic_impedance_of_a_polycrystal_in_MRayl": 26.9, "Debye_temperature_from_the_elastic_constants_in_K": 281, "least_lattice_thermal_conductivity_at_300_K_by_Cahill's_model_in_W/(m_K)": 0.69, "lattice_thermal_conductivity_at_300_K_by_Slack's_formula_in_W/(m_K)": null}, "notes_on_the_results": {"notes": ["Sound, from the elastic constants by the DFT code's revPBE: in a polycrystal 3.87 km/s lengthwise and 2.18 in shear, from a bulk modulus of 60.1 GPa, a shear modulus of 32.9 GPa and a density of 6.94 g/cm³. Its acoustic impedance is 26.9 MRayl.", "The three waves' speeds in km/s are 4.55, 2.71 and 2.12 along a; 2.80, 2.12 and 2.12 along c. Over all directions they range from 1.70 to 4.55.", "Debye temperature: 281 K, from a mean speed of 2.36 km/s, which is over the single crystal's directions and weights the slowest waves most.", "Cahill's model gives 0.69 W/(m K) at 300 K for the conductivity that its lattice would have as a glass, which is roughly the least that it could have.", "In revPBE it is a metal, whose electrons carry and scatter heat, so Slack's estimate is left out."]}, "run_times": {"this_calculation": ["revPBE relaxation in a fixed cell for the elastic constants, 2 runs (2 atoms, 14,400 k-points, 1 step): 7 s each on 4 vCPUs (Intel Xeon).", "revPBE relaxation in a fixed cell for the elastic constants, 2 runs (2 atoms, 14,400 k-points): 12 s (3 steps) and 32 s (2 steps) on 16 vCPUs.", "Together these used 13 vCPU-minutes."]}}